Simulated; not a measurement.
{"formula": "Ni3V2O8", "space_group": "Cmce", "property": "relaxed structure and ground state", "method": {"name": "LDA", "program": "dft", "in_general": "The crystal is relaxed with density functional theory in a plane-wave PAW code, using LDA, the local density approximation, with spin. DFT starts from a learned potential's guess (PET-MAD or PET-OMat) where that lies near the starting structure, and from the starting structure too where the guess goes far. A few collinear magnetic orders are tried wherever a moment survives, and the relaxation keeps the starting symmetry unless such an order lowers it. All this is at 0 K, for perfectly ordered crystals, without zero-point energy, spin–orbit coupling, a Hubbard U or long-range dispersion forces.", "caveats": ["Its PAW files were made for PBE, and in tests two programs' LDA formation energies typically differed by 0.01 eV per atom, and by 0.02 in oxides."]}, "structure": {"cell": {"a": 5.724, "b": 11.188, "c": 8.006}, "sites": [["Ni", "4a", 0, 0, 0], ["Ni", "8e", 0.25, 0.1286, 0.25], ["V", "8f", 0, 0.1263, 0.6176], ["O", "8f", 0, 0.0004, 0.2457], ["O", "8f", 0, 0.2446, 0.2343], ["O", "16g", 0.2427, 0.1177, 0.4941]], "relaxed_in": "LDA", "starting_structure": "a measured one from the Crystallography Open Database", "before_relaxation": {"space_group": "Cmce", "cell": {"a": 5.933, "b": 11.385, "c": 8.239}, "sites": [["Ni", "4a", 0, 0, 0], ["Ni", "8e", 0.25, 0.131, 0.25], ["V", "8f", 0, 0.124, 0.62], ["O", "8f", 0, 0.001, 0.241], ["O", "8f", 0, 0.249, 0.233], ["O", "16g", 0.237, 0.121, 0.495]]}}, "values": {"volume_Å3_per_atom": 9.86, "density_g_per_cm3": 5.26, "formation_energy_eV_per_atom": -1.82, "band_gap_eV": 0.5, "least_direct_gap_eV": 0.53, "magnetic_order": "antiferromagnetic", "net_spin_moment_μB_per_formula_unit": 0.0, "largest_atomic_spin_moment_μB": 1.33}, "measured": ["Measured at an unlisted temperature: a = 5.933 Å, b = 11.385 Å and c = 8.239 Å (Isasi, Journal of Alloys and Compounds 322, 89, 2001; COD 1526438). The relaxed volume is 7.9% smaller. In the measured cell, the relaxed fractional coordinates put every atom within 0.06 Å of its measured place."], "notes_on_the_results": {"notes": ["Relaxed Ni₃V₂O₈: space group Cmce, 26 atoms in the primitive cell, 9.86 Å³ per atom, 5.26 g/cm³", "Neighbours: Ni1 has 6 O (2 at 1.97 and 4 at 1.98 Å) [NiO₆ octahedron, angles 84 to 96°]. Ni2 has 6 O (2 at 1.94, 2 at 1.96 and 2 at 2.03 Å) [NiO₆ octahedron, angles 87 to 96°]. V has 4 O (2 at 1.71, 1 at 1.72 and 1 at 1.79 Å) [VO₄ tetrahedron]. O1 has 1 V at 1.79 Å and 3 Ni (1 at 1.97 and 2 at 2.03 Å). O2 has 1 V at 1.72 Å and 2 Ni at 1.94 Å. O3 has 1 V at 1.71 Å and 2 Ni at 1.96 and 1.98 Å. The shortest Ni–Ni distance is 2.85 Å, Ni–V 3.27 Å and V–V 3.40 Å.", "Formation energy: −1.820 eV per atom, from ferromagnetic fcc Ni (space group Fm-3m), bcc V (space group Im-3m) and O₂ molecules.", "Magnetism: antiferromagnetic, with no net moment. Spins are opposed in half of the Ni1–Ni2 pairs at 2.85 Å and in all of the Ni2–Ni2 pairs at 2.86 Å. The moments within atomic spheres, whose radii are about 0.4 of each atom's shortest bond and so grow with it, are Ni1 ±1.33; Ni2 ±1.31; V ±0.04; O1 ±0.04; O3 ±0.08 and 0.00 μB.", "This is the lowest state found from 19 collinear starts. On the structure relaxed from parallel spins, rougher runs with fewer k-points give the states these energies in meV per Ni, by the share of pairs that are opposed: this order (half of Ni1–Ni2 at 2.86 Å, all of Ni2–Ni2 at 2.86 Å, all of Ni1–Ni1 at 4.93 Å and all of Ni2–Ni2 at 4.96 Å), −17.3; half of Ni1–Ni2 at 2.86 Å, all of Ni2–Ni2 at 2.86 Å, none of Ni1–Ni1 at 4.93 Å and all of Ni2–Ni2 at 4.96 Å, −16.8; half of Ni1–Ni2 at 2.86 Å, all of Ni2–Ni2 at 2.86 Å, all of Ni1–Ni1 at 4.93 Å and none of Ni2–Ni2 at 4.96 Å, −14.0; all of Ni1–Ni2 at 2.86 Å, none of Ni2–Ni2 at 2.86 Å, none of Ni1–Ni1 at 4.93 Å and none of Ni2–Ni2 at 4.96 Å, −10.7; parallel, 0. With each relaxed and with the full k-points, this state lies 20 meV per Ni below parallel spins. The list leaves out further states, from −13.7 up.", "Band gap (LDA): 0.50 eV, indirect, from the zone-boundary point k = (0.5, 0.5, 0.5) to the zone-boundary point k = (0, 0, 0.5). The least direct gap is 0.53 eV, at a point near k = (0, 0.67, 0.47). Here k is in the reciprocal axes of the conventional cell."]}, "run_times": {"this_calculation": ["The learned potential PET-OMat, first guess at the structure, which DFT may not use (26 atoms): 10 s on 4 vCPUs (AMD EPYC).", "LDA single point, 7 runs (26 atoms): from 10 s (75 k-points, light settings) to 31 s (75 k-points, spin-polarised, light settings) on 4 vCPUs (AMD EPYC), summing to 2.3 min.", "LDA single point, 18 runs (spin-polarised): from 9 s (26 atoms, 75 k-points, light settings) to 31 s (26 atoms, 168 k-points) on 16 vCPUs, summing to 4.7 min.", "LDA relaxation, 3 runs (26 atoms, 72 k-points, spin-polarised): from 12 s (6 steps) to 15 s (5 steps) on 16 vCPUs (AMD EPYC), summing to 39 s.", "LDA single point with band energies, 2 runs (26 atoms, 168 k-points, spin-polarised): 29 s (bands at 97 k-points) and 2.2 min (bands at 275 k-points) on 16 vCPUs.", "Together these used 2.3 vCPU-hours."]}}